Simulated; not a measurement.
{"material": "amorphous In₄₆Sn₂₄Zn₂₀Ga₁₀ oxide", "nominal_atomic_percent": {"Ga": 3.97, "In": 18.25, "O": 60.32, "Sn": 9.52, "Zn": 7.94}, "how_its_cells_were_made": "The learned potential PET-MAD-S 1.6 cooled 6 melts of about 99 atoms (starting temperature 3500 to 4000 K) at 78 to 87 K/ps, with its pressure corrected to DFT's, to 45% of their starting temperature, and then to 300 K in a few ps. VASP, in r²SCAN+rVV10 without spin, then relaxed each glass's atoms and volume at 0 K. Springs kept the hot anions from pairing. So fast a quench leaves more disorder than a real glass has, and the composition may really crystallise or unmix.", "cell": "Number 6 of 6. One cell's values scatter about the glass's.", "atoms_in_the_cell": {"Ga": 4, "In": 18, "O": 60, "Sn": 10, "Zn": 7}, "structure": {"method": "A learned potential's quench, last relaxed in r²SCAN+rVV10 by our DFT code.", "cubic_cell_side_angstrom": 10.794, "positions_angstrom": {"Ga": [[2.74, 2.15, 10.43], [9.97, 8.74, 4.3], [0.6, 0.67, 8.57], [2.94, 5.47, 9.31]], "In": [[5.02, 0.71, 5.09], [8.6, 6.19, 3.46], [2.41, 9.62, 4.34], [4.28, 5.7, 6.37], [0.26, 0.67, 2.13], [9.66, 9.04, 8.17], [8.58, 0.7, 10.7], [7.14, 9.0, 5.92], [10.7, 0.53, 5.47], [2.43, 8.5, 9.11], [2.23, 3.13, 6.38], [5.23, 3.45, 8.67], [5.93, 3.86, 3.6], [8.1, 1.15, 3.54], [5.2, 10.47, 9.46], [8.14, 4.05, 9.09], [1.13, 7.27, 1.37], [5.78, 2.05, 0.72]], "O": [[10.76, 6.15, 5.33], [3.54, 10.34, 5.98], [1.07, 1.41, 6.95], [3.08, 10.13, 10.21], [5.7, 7.44, 6.5], [2.49, 6.87, 10.42], [0.28, 4.76, 10.77], [9.5, 0.55, 8.65], [8.6, 7.66, 5.15], [4.7, 5.67, 8.57], [5.18, 5.54, 4.45], [0.83, 9.66, 8.43], [6.27, 0.03, 6.64], [7.08, 2.82, 7.74], [8.28, 4.89, 5.14], [9.65, 10.51, 3.61], [2.42, 1.23, 1.25], [9.16, 2.76, 10.4], [6.46, 2.07, 4.37], [0.52, 3.31, 5.08], [4.17, 3.63, 7.0], [1.38, 0.8, 3.86], [2.28, 6.19, 2.7], [7.87, 9.52, 0.7], [4.45, 1.73, 9.77], [6.98, 0.67, 9.32], [7.61, 8.62, 8.1], [7.48, 1.42, 1.57], [4.57, 8.42, 2.0], [5.34, 10.61, 0.85], [10.68, 7.88, 10.66], [4.83, 5.53, 1.76], [7.02, 7.18, 2.41], [2.49, 5.13, 5.39], [7.51, 5.79, 7.98], [6.73, 9.95, 3.87], [0.6, 9.25, 5.3], [8.88, 1.68, 5.65], [3.57, 7.9, 4.67], [4.67, 8.73, 8.59], [1.75, 4.75, 8.06], [1.81, 9.2, 2.18], [10.22, 6.99, 7.97], [6.3, 3.91, 10.46], [4.57, 2.88, 2.19], [1.17, 2.05, 9.59], [2.75, 7.29, 7.4], [3.21, 3.96, 10.42], [9.83, 2.35, 2.47], [3.89, 0.11, 3.21], [10.04, 7.82, 2.7], [1.91, 3.62, 2.62], [3.65, 2.35, 4.91], [10.3, 5.19, 2.66], [9.0, 10.08, 6.43], [10.39, 10.63, 0.46], [9.73, 4.22, 7.64], [8.55, 5.44, 0.05], [7.54, 4.5, 2.31], [6.23, 7.25, 10.51]], "Sn": [[4.21, 6.81, 3.19], [2.93, 1.98, 3.14], [6.66, 5.72, 0.85], [9.62, 3.92, 1.21], [9.05, 6.02, 6.62], [6.48, 9.15, 2.01], [6.17, 7.25, 8.54], [3.43, 10.07, 1.38], [1.04, 4.91, 3.98], [7.88, 0.98, 7.39]], "Zn": [[9.51, 3.46, 5.72], [4.06, 8.63, 6.58], [10.12, 6.26, 9.86], [1.27, 6.3, 6.75], [9.59, 8.88, 1.08], [3.19, 4.53, 1.46], [0.36, 3.78, 9.05]]}}, "density": {"method": "The volume that VASP's r²SCAN+rVV10 gave after the learned potential's quench.", "known_error": "It was 4% from the measured density (root mean square) in 45 oxide glasses and dense films.", "g_per_cm3": 6.54}, "thermal_conductivity": {"method": "Calculated by the harmonic theory of Allen and Feldman, in r²SCAN+rVV10 without spin, by our plane-wave PAW DFT code. That relaxed the cell's atoms again at its volume, to 0.003 eV/Å, and found its force constants by perturbation theory, at 500 eV and Γ. They were interpolated to 4×4×4 wavevectors, with the long-ranged forces of the Born charges. A mode's diffusivity sums its couplings to the others by the heat flux, and we gave that sum's delta function a Gaussian's standard deviation of 1 meV, which is four spacings of the lower half of the modes. The modes have Bose–Einstein statistics, and the structure is frozen at every temperature. Anharmonicity, the long free paths of sound waves, any electrons' heat and a film's interfaces are left out.", "known_error": "It usually reads low, and it failed its check on films. For about 55 bulk oxide glasses at room temperature, it gave a median 0.8 of the measured value, and 0.65 to 1.1 for eight in ten. About a quarter of those were measured as diffusivities, which we multiplied by our own heat capacities. For 19 oxide and nitride films the median was 0.8 too, but that range was 0.5 to 1.6, and it predicted the changes between one laboratory's films no better than assuming none. In–Zn and In–Ga–Zn oxides read 0.45 to 0.75, and no oxide of Hf or Zr could be checked. Other temperatures are nearly unchecked, and the cold values can be much lower still, as Si₃N₄'s was at 100 K.", "at_300_k_w_per_m_k": 0.748, "along_x_y_and_z_at_300_k_w_per_m_k": [0.715, 0.779, 0.748], "by_temperature_w_per_m_k": {"100 K": 0.423, "150 K": 0.553, "200 K": 0.643, "250 K": 0.705, "300 K": 0.748, "400 K": 0.8, "500 K": 0.828, "600 K": 0.845}}, "dielectric_response": {"method": "Perturbation theory in r²SCAN+rVV10 by our DFT code, on a shifted 2×2×2 mesh, with the ions' part from the harmonic modes at Γ. One soft mode can dominate that part in a cell.", "known_error": "These weren't themselves checked against measurements. In 356 oxide cells both constants were a median 2% above those of a method in VASP, whose static constant erred by about 25% against measured oxides. That one was 1.6 to 1.8 times too high for five of nine films with much La or Zr, and only 0.4 to 0.6 of the four highest measured constants, those of Nb₂O₅, SrTa₂O₆, LaLuO₃ and a bismuth borate.", "electronic_dielectric_constant": 4.35, "static_dielectric_constant": 15.9, "mean_born_charges_e": {"Ga": 2.99, "In": 3.29, "O": -2.1, "Sn": 4.01, "Zn": 2.12}}, "run_times": ["r²SCAN+rVV10 relaxation, perturbation theory with a field and Allen–Feldman sums in our DFT code (99 atoms): 740 s on 16 vCPUs (AMD EPYC)."]}